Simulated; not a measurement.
{"formula": "Sc3Ge7", "space_group": "Cmmm", "property": "surface energy and work function", "of": {"face": "(0 1 0)", "terminations": ["half a plane of Ge, with Sc at 2.19 Å beneath it as cut", "half a plane of Ge, with ScGe at 2.29 Å beneath it as cut"]}, "method": {"name": "r²SCAN on a slab", "program": "dft", "known_error": "In our r²SCAN tests, work functions were 0.2 eV too low on average and up to 0.7 (37 faces of 16 crystals), and five elements' mean surface energies within 21% of measurement; compounds' are untested."}, "notes": ["The surface stress is rough: in our test on one face of a metal, it went from 0.8 to 1.9 N/m with the mesh and the thickness.", "The cut leaves half of one plane on each side, and a face that ends in a whole plane can have very different values.", "The cut breaks 26.6 Ge–Ge (2.74 to 3.02 Å) and 26.6 Sc–Ge (2.92 to 3.00 Å) bonds per nm², for the two new faces together.", "The slab's two sides differ, so its energy and stress are their means, and any pair of numbers is in the order of the terminations.", "The slab is bare and stoichiometric. A learned potential (PET-OMat) chose its cut and starting positions, from which r²SCAN relaxed it, with its middle held. A reconstruction may have been missed, and no other thickness was tried."], "caution": "Some of these results are doubtful; see the notes after them.", "values": {"mean_surface_energy_J_per_m2": 0.82, "work_function_eV": [4.77, 4.77], "mean_tensile_surface_stress_averaged_over_directions_N_per_m": 1.4, "outer_atoms_move_out_from_slab_middle_A": [{"Ge": {"least": -0.46, "greatest": 0.19}}, {"Ge": {"least": -0.08, "greatest": 0.05}}]}, "structure": {"cell": {"a": 3.843, "b": 24.123, "c": 3.91}, "sites": [["Sc", "2a", 0, 0, 0], ["Sc", "4j", 0, 0.3144, 0.5], ["Ge", "2c", 0.5, 0, 0.5], ["Ge", "4i", 0, 0.2156, 0], ["Ge", "4i", 0, 0.4045, 0], ["Ge", "4j", 0, 0.0944, 0.5]], "relaxed_in": "r²SCAN", "starting_structure": "a calculated one from the Open Quantum Materials Database", "slab": {"atoms": 20, "thickness_A": 12.1, "surface_cell": {"a": 3.84, "b": 7.82, "gamma": 90.0}}}, "ground_state": {"method": "r²SCAN", "program": "dft", "energy_above_hull_meV_per_atom": 83, "magnetic_order": "none"}, "notes_on_the_results": {"notes": ["Relaxing forms new Ge–Ge bonds of 2.65 Å in place of severed ones.", "It moves Ge atoms by up to 1.3 Å, so the values are of a face that has rearranged, and may no longer end as it was cut.", "Another cut of this face gives 0.85 J/m², as the mean of its two sides."]}, "run_times": {"this_property": ["The learned potential PET-OMat, first guess at the structure, which DFT may not use (10 atoms): 9 s on 4 vCPUs (AMD EPYC).", "The learned potential PET-OMat, screening and relaxations of candidate slabs, 3 runs (at most 112 atoms): from 49 s (1 face) to 4.2 min (14 faces) on 16 vCPUs, summing to 5.9 min.", "r²SCAN relaxation in a fixed cell, 5 runs (cell with vacuum): from 17 s (10 atoms, 100 k-points, 5 steps) to 1.7 min (60 atoms, 15 k-points, 7 steps) on 16 vCPUs (Intel Xeon), summing to 5.3 min.", "r²SCAN single point (10 atoms, 210 k-points, cell with vacuum): 62 s on 4 vCPUs (Intel Xeon).", "r²SCAN single point, 9 runs: from 34 s (10 atoms, 1,260 k-points) to 1.7 min (30 atoms, 70 k-points, cell with vacuum) on 16 vCPUs (Intel Xeon), summing to 9.1 min.", "Together these used 5.5 vCPU-hours.", "These runs were for 5 cuts of its faces together."]}}